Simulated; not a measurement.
{"formula": "BaPtGeO6", "space_group": "P312", "property": "dielectric response", "method": {"name": "PBEsol+U (U = 2.5 eV on Pt) perturbation theory, at 0 K", "program": "dft", "known_error": "In our tests of PBEsol on magnetic insulators, nearly all with a U, the electronic permittivity was typically 17% above the measured one (17 crystals, whose mean errors ran from 5 to 40%), and the static one typically 15% off, mostly too high, and at worst by about 43% (19, many measured at room temperature), but no tested crystal had a moment on a 4d or 5d metal."}, "notes": ["The values leave out spin–orbit coupling.", "The remaining notes are on the crystal's structure and ground state.", "The magnetic orders were compared without spin–orbit coupling, which is strong on Pt, and can change which is lowest.", "r²SCAN can choose the wrong magnetic order, or give one to a crystal that really has none."], "caution": "The crystal's structure or ground state is in some doubt; see the notes after the results.", "structure": {"cell": {"a": 5.116, "c": 5.823}, "sites": [["Ba", "1a", 0, 0, 0], ["Pt", "1d", "1/3", "2/3", 0.5], ["Ge", "1f", "2/3", "1/3", 0.5], ["O", "6l", 0.3864, 0.0074, 0.6849]], "relaxed_in": "r²SCAN", "starting_structure": "a calculated one from the Alexandria database"}, "values": {"static_permittivity": null, "electronic_permittivity": null, "ionic_permittivity": null, "refractive_index": null, "principal_refractive_indices": null, "birefringence": null, "reflectance_below_the_gap": null, "electronic_polarisability_Å3_per_formula_unit": null, "static_permittivity_tensor": null, "electronic_permittivity_tensor": null, "born_charges_e": null, "infrared_active_frequencies_cm-1": null, "permittivity_that_each_adds": null, "other_optical_frequencies_cm-1": null, "highest_polar_longitudinal_frequency_cm-1": null}, "ground_state": {"method": "r²SCAN", "program": "dft", "energy_above_hull_meV_per_atom": 101, "magnetic_order": "antiferromagnetic"}, "notes_on_the_results": {"notes": ["No permittivity is given. In r²SCAN the gap is under 0.3 eV, so the crystal was relaxed again in PBEsol+U, with a U of 2.5 eV on Pt. These results are for that crystal, and the structure that is given is the one from which it began. The new cell is 0.7% smaller, and its gap on the k-mesh is 0.18 eV. In PBEsol+U the crystal has no gap, so it screens a steady field completely.", "The remaining notes are on the crystal's structure and ground state.", "Without a U, the gap in r²SCAN of a compound with moments on an open d shell can be several times too narrow.", "By the formula's charges, its Pt has four 5d electrons, and in an octahedron spin–orbit coupling usually leaves such an ion with no moment (J = 0). So the real crystal may well have no moments on Pt, and no order of them. In our tests K₂OsBr₆ and Ba₂YIrO₆ kept their moments even with the coupling, though both are really non-magnetic (Warzanowski et al., doi:10.1103/PhysRevB.108.125120, 2023; and Hammerath et al., arXiv:1707.06027, 2017)."]}, "run_times": {"this_property": ["PBEsol+U single point, 12 runs (18 atoms, spin-polarised): from 13 s (32 k-points, light settings) to 33 s (48 k-points) on 4 vCPUs (Intel Xeon), summing to 4.7 min.", "PBEsol+U single point (18 atoms, 256 k-points, spin-polarised): 18 s on 16 vCPUs (Intel Xeon).", "PBEsol+U search for the lowest filling of the orbitals, 2 runs (18 atoms, 12 k-points, spin-polarised, light settings): 9 to 24 s each on 4 vCPUs (Intel Xeon).", "PBEsol+U relaxation (18 atoms, 256 k-points, spin-polarised, 7 steps): 40 s on 16 vCPUs (Intel Xeon).", "PBEsol+U single point with band energies, 3 runs (18 atoms, 256 k-points, spin-polarised): from 31 s (bands at 20 k-points) to 45 s (bands at 88 k-points) on 16 vCPUs (Intel Xeon), summing to 2.0 min.", "Together these used 69 vCPU-minutes."]}}